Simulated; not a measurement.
{"formula": "MnSiF6", "space_group": "R-3", "property": "infrared spectrum", "method": {"name": "r²SCAN+U (U = 1.7 eV on Mn), from the harmonic vibrations at Γ and the Born charges, with those charges from Berry phases, and with the electronic permittivity in HSE06", "program": "dft", "known_error": "In our tests of r²SCAN on 200 measured infrared and Raman lines of 41 crystals, half of the frequencies were within 1.6% and nine in ten within 7%, soft ones worst, but no intensity was compared with a measurement; none of those tests was on a magnet."}, "notes": ["In our tests HSE06's electronic permittivity was 5% below the measured one in MnO, and 7 to 25% below PBEsol+U's in four oxides.", "By symmetry, the optical modes are 3Ag + 3Eg, seen in Raman spectra alone; and 4Au + 4Eu, seen in infrared spectra alone.", "Only a few kinds of bond are examined in naming a mode's motion, so it may also stretch others.", "The lines are at their harmonic, transverse frequencies. Stability away from Γ wasn't calculated. Intensities are areas, averaged over directions and for a mole of the formula as it's written. A relative one has the largest as 100, and is null where symmetry forbids the line. Brackets give the direction of the field that is absorbed. Only the main shares of the kinetic energy are given.", "The remaining notes are on the crystal's structure and ground state.", "In our tests on five chlorides and bromides, the gap in r²SCAN with a U was up to 1.5 eV too narrow. We have tested no fluoride, whose gap may be several eV too narrow.", "r²SCAN+U can choose the wrong magnetic order, or give one to a crystal that really has none."], "caution": "The crystal's structure or ground state is in some doubt; see the notes after the results.", "values": {"infrared_active_lines": 8, "strongest_line_cm-1": 698, "its_intensity_km_per_mol": 1354, "total_intensity_km_per_mol": 2876, "highest_polar_longitudinal_frequency_cm-1": 846, "lines": [{"frequency_cm-1": 115, "symmetry": "Eg", "relative_intensity": null, "raman_active": true, "kinetic_energy": "F 100%", "motion": "turns SiF₆ groups"}, {"frequency_cm-1": 180, "symmetry": "Ag", "relative_intensity": null, "raman_active": true, "kinetic_energy": "F 100%", "motion": "turns SiF₆ groups"}, {"frequency_cm-1": 190, "symmetry": "Au (∥ c)", "relative_intensity": 11, "raman_active": false, "kinetic_energy": "Mn 55%, F 44%"}, {"frequency_cm-1": 197, "symmetry": "Eu (⊥ c)", "relative_intensity": 21, "raman_active": false, "kinetic_energy": "Mn 58%, F 40%"}, {"frequency_cm-1": 263, "symmetry": "Eu (⊥ c)", "relative_intensity": 6, "raman_active": false, "kinetic_energy": "F 89%", "motion": "bends SiF₆ groups"}, {"frequency_cm-1": 304, "symmetry": "Au (∥ c)", "relative_intensity": 7, "raman_active": false, "kinetic_energy": "F 89%", "motion": "bends SiF₆ groups"}, {"frequency_cm-1": 390, "symmetry": "Ag", "relative_intensity": null, "raman_active": true, "kinetic_energy": "F 100%", "motion": "bends SiF₆ groups"}, {"frequency_cm-1": 400, "symmetry": "Eg", "relative_intensity": null, "raman_active": true, "kinetic_energy": "F 100%", "motion": "bends SiF₆ groups"}, {"frequency_cm-1": 478, "symmetry": "Eg", "relative_intensity": null, "raman_active": true, "kinetic_energy": "F 100%", "motion": "stretches Si–F antisymmetrically"}, {"frequency_cm-1": 480, "symmetry": "Au (∥ c)", "relative_intensity": 1, "raman_active": false, "kinetic_energy": "F 67%, Si 27%", "motion": "bends SiF₆ groups"}, {"frequency_cm-1": 493, "symmetry": "Eu (⊥ c)", "relative_intensity": 12, "raman_active": false, "kinetic_energy": "F 68%, Si 28%", "motion": "bends SiF₆ groups"}, {"frequency_cm-1": 695, "symmetry": "Ag", "relative_intensity": null, "raman_active": true, "kinetic_energy": "F 100%", "motion": "stretches Si–F symmetrically"}, {"frequency_cm-1": 698, "symmetry": "Eu (⊥ c)", "relative_intensity": 100, "raman_active": false, "kinetic_energy": "Si 54%, F 45%", "motion": "stretches Si–F antisymmetrically"}, {"frequency_cm-1": 707, "symmetry": "Au (∥ c)", "relative_intensity": 54, "raman_active": false, "kinetic_energy": "Si 58%, F 42%", "motion": "stretches Si–F antisymmetrically"}]}, "structure": {"cell": {"a": 4.994, "c": 13.263}, "sites": [["Mn", "3a", 0, 0, 0], ["Si", "3b", 0, 0, 0.5], ["F", "18f", 0.0429, 0.4062, 0.2404]], "relaxed_in": "r²SCAN+U (U = 1.7 eV on Mn)", "starting_structure": "a calculated one, made by putting other elements into a structure from the Materials Project or the Crystallography Open Database and relaxing it with the learned potential PET-OMat"}, "ground_state": {"method": "r²SCAN+U", "program": "dft", "energy_above_hull_meV_per_atom": 0, "magnetic_order": "antiferromagnetic", "kind_of_order_is_decided_in_this_method": false}, "notes_on_the_results": {"notes": ["The Born charges, as means over directions and each element's atoms, are 2.39 for Mn, 3.70 for Si and −1.02 for F. A line's dipole needn't follow from the mean Born charges, since their principal values run from −1.65 to −0.67 for F.", "The remaining notes are on the crystal's structure and ground state.", "The magnetic order is undecided, since the lowest states are too close to rank with confidence.", "The gap depends on the order: in r²SCAN+U and on the same k-points, another state, with a net moment of 5.0 μB per formula unit, has a gap that is 0.37 eV narrower."]}, "run_times": {"this_property": ["r²SCAN+U finite-difference Γ-point phonons with their ground state (16 atoms, 49 k-points, spin-polarised): 49 s on 16 vCPUs (AMD EPYC).", "r²SCAN+U single point with Berry-phase polarisation (16 atoms, 5×5×5 k-mesh, spin-polarised): 13 s on 4 vCPUs (AMD EPYC).", "r²SCAN+U single point with Berry-phase polarisation, 8 runs (16 atoms, 5×5×5 k-mesh, spin-polarised): 14 to 24 s each on 16 vCPUs (AMD EPYC), summing to 2.2 min.", "HSE06 single point (16 atoms, 16 k-points, spin-polarised): 12 s on 16 vCPUs (AMD EPYC).", "HSE06 DFPT permittivity and Born charges with their ground state (16 atoms, 16 k-points, further k-points of its own for the field's response, spin-polarised): 86 s on 16 vCPUs (AMD EPYC).", "Together these used 75 vCPU-minutes."]}}